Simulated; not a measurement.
{"formula": "Mn2Pt5Ge", "space_group": "Pbam", "property": "altermagnetism and spin splitting", "method": {"name": "r²SCAN", "program": "dft", "known_error": "Its classing of a given order agreed with a second analysis for all 137 antiferromagnets in our tests, so it is as sure as the calculated order and structure."}, "notes": ["The values leave out spin–orbit coupling.", "The remaining notes are on the crystal's structure and ground state.", "r²SCAN can give a metal moments that are too large, or that the real one lacks, and can choose the wrong order."], "values": {"is_altermagnet": false, "largest_spin_moment_within_a_sphere_μB": 4.15, "best_other_order_less_best_altermagnet_meV_per_magnetic_atom": -11}, "structure": {"cell": {"a": 5.523, "b": 10.799, "c": 4.011}, "sites": [["Mn", "4g", 0.1896, 0.1399, 0], ["Pt", "2b", 0, 0, 0.5], ["Pt", "4g", 0.2004, 0.3924, 0], ["Pt", "4h", 0.0533, 0.7417, 0.5], ["Ge", "2d", 0, 0.5, 0.5]], "relaxed_in": "r²SCAN", "starting_structure": "a calculated one from the Alexandria database"}, "ground_state": {"method": "r²SCAN", "program": "dft", "energy_above_hull_meV_per_atom": 0, "magnetic_order": "antiferromagnetic"}, "notes_on_the_results": {"notes": ["In the calculated order, spins are parallel out to 3.68 Å, and opposed in all of the Mn–Mn pairs at 4.01 Å and in none at 4.57 Å. The real crystal's pattern can be another.", "It isn't an altermagnet, since a translation takes one spin's atoms to the other's, which makes the two spins' bands the same at every k-point. Of the orders that were searched, the best altermagnet lies 11 meV per Mn higher. That compares the best order of each sort on the structure and k-points of the search's rougher runs, and so leaves out what each gains by relaxing."]}}